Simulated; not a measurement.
{"formula": "YSc3Se6", "space_group": "P2_1/m", "property": "point defect", "of": {"defect": "Y on Sc's site", "site": ["Sc", "2e", 0.7058, 0.25, 0.9802]}, "method": {"name": "DD-RSH-CAM supercell at one k-point, with the atoms held where r²SCAN left them after a search in PBEsol, and corrected for its size", "program": "VASP 6.6.1, with our DFT code for the band gap and the permittivities, and pydefect 0.10.1 for the correction"}, "notes": ["An electron that might trap itself beside it wasn't sought. Only the nearest neighbours are listed, so longer bonds may be left out."], "values": {"host_band_gap_eV": 1.32, "stable_charges": [0], "transition_levels": []}, "structure": {"cell": {"a": 11.561, "b": 3.909, "c": 11.381, "beta": 112.37}, "sites": [["Y", "2e", 0.0491, 0.25, 0.2056], ["Sc", "2e", 0.1662, 0.25, 0.5957], ["Sc", "2e", 0.437, 0.25, 0.338], ["Sc", "2e", 0.7058, 0.25, 0.9802], ["Se", "2e", 0.1064, 0.25, 0.9684], ["Se", "2e", 0.3923, 0.25, 0.5616], ["Se", "2e", 0.4534, 0.25, 0.113], ["Se", "2e", 0.7418, 0.25, 0.757], ["Se", "2e", 0.7911, 0.25, 0.2385], ["Se", "2e", 0.9264, 0.25, 0.5878]], "relaxed_in": "r²SCAN", "starting_structure": "a calculated one from the Alexandria database"}, "ground_state": {"method": "r²SCAN", "program": "our DFT code", "energy_above_hull_meV_per_atom": 38, "magnetic_order": "none"}, "notes_on_the_results": {"notes": ["Charges from +2 to −2 were calculated, in a supercell of 60 atoms whose images lie 11.4 Å apart. There, at one mean-value k-point, away from Γ, VASP relaxed 19 defect structures with PBEsol, and then, with r²SCAN, the best at each charge that the defect held. A relaxation stops, often at its first step in the second functional, once it is predicted to gain under 4 meV more in the first or 8 meV in the second, and that gain is counted. One that runs out of steps may have up to 50 meV left. The size correction (after Kumagai and Oba) uses a static permittivity of 18 to 22 by axis. Of three sites it is on the one that is lowest at a charge of 0, by 0.04 and 0.05 eV in PBEsol. Its other charges were started only there, and on another site its levels may differ.", "VASP then ran DD-RSH-CAM on one of the defect's structures and on the perfect cell, with the atoms held. Those are the states that were stable in r²SCAN or might become so, and the hybrid hasn't tested any other charge. The valence-band top is the perfect cell's highest level, moved by r²SCAN's step from its k-point to the true top, and the gap of 1.3 eV is DD-RSH-CAM's by our DFT code. DD-RSH-CAM's share of exact exchange falls from 100% at short range to 12% at long range, which is the inverse of the crystal's electronic permittivity, and is half way between at 0.4 Å.", "The defect is neutral at every Fermi level, with no level found in the gap. No positive state was found to be stable in the gap. No negative state was found to be stable in the gap.", "Counting from the valence-band top, the study from r²SCAN's energies, in HSE06's gap of 1.2 eV, has no level in the gap.", "At a charge of 0, it has 7 Se at 2.74 to 3.34 Å, where Sc had 6 Se at 2.62 to 2.81 Å, and lies 0.3 Å off the site.", "The remaining notes are on the crystal's structure and ground state.", "At its size, the gap in r²SCAN is typically 20 to 40% too narrow, by our tests, and can be under half the real one."], "on_the_method": {"known_error": "This sort of defect wasn't checked systematically, but donors' levels deeper than 0.1 eV were 0.4 eV from measured ones on average, and anion vacancies' 0.2 eV."}}, "run_times": {"this_property": ["Our DFT code, r²SCAN DFPT permittivity and Born charges with their ground state (20 atoms, 90 k-points, further k-points of its own for the field's response): 3.4 min on 16 vCPUs (Intel Xeon).", "Our DFT code, RPA@r²SCAN dielectric matrix at one q-point with its ground state (20 atoms, 2 k-points, 1,984 empty bands, 150 eV screening cutoff): 2.4 min on 16 vCPUs (Intel Xeon).", "Our DFT code, DD-RSH-CAM single point (20 atoms, 48 k-points): 5.4 min on 32 vCPUs (Intel Xeon).", "Our DFT code, r²SCAN single point (20 atoms, 24 k-points): 44 s on 4 vCPUs (Intel Xeon).", "Our DFT code, HSE06 single point (20 atoms, 48 k-points): 3.9 min on 32 vCPUs (Intel Xeon).", "Our DFT code, r²SCAN single point with band energies (20 atoms, 48 k-points, bands at 4 k-points): 11 s on 16 vCPUs (AMD EPYC).", "Our DFT code, r²SCAN DFPT Γ-point phonons, permittivity and Born charges with their ground state (20 atoms, 90 k-points, further k-points of its own for the field's response): 5.5 min on 16 vCPUs (AMD EPYC).", "pydefect, finite-size charge corrections, 14 runs: 2 to 3 s each on 4 vCPUs (Intel Xeon), summing to 29 s.", "Its runs, timed or not, include those on the perfect crystal, and the semilocal search for the defect's structures."]}}